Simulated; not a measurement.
{"material": "amorphous AlN", "defect": "Te in place of Al", "method": "These results are calculated by density functional theory, in the hybrid HSE06 unless a key names another functional. The film is modelled by 6 periodic cells, with no surface, which were chosen from 12 for a low energy and a wide gap. First the learned potential PET-MAD-S 1.6 quenched them from the melt at about 100 K/ps, with springs to keep hot anions from pairing. r²SCAN then aged each by keeping whichever of over 100 local disturbances lowered it, and r²SCAN+rVV10 relaxed it to zero stress. Plain r²SCAN then relaxed its atoms once more. Each site is a random Al atom of a cell. The film only relaxes about the defect, and isn't melted or annealed with it, so an impurity that was there during growth may be bonded otherwise. Our plane-wave PAW DFT code relaxed each charge at fixed volume and spin, first in r²SCAN (500 eV) from distorted starts and from the neighbouring charges' structures, and then in HSE06 (450 eV) from the best of those, and at some sites also from the bond that two holes make in the cell with nothing added, at the k-point (¼, ¼, ¼), with Γ too for the band edges. Spin–orbit coupling and zero-point motion are left out. Charged cells have Kumagai and Oba's correction, and vertical levels that of Gake et al., both in our own code, with the film's dielectric constants from perturbation theory in r²SCAN, at Γ in one to three of its cells. A carrier that is trapped away from the defect gets a point charge of its own, even in a neutral cell. Where such a neutral has one pair and no spin, the defect's point charge is shifted by the dipole of the ions' moves. With a distant carrier the correction is rough, and can be off by more than the error stated below.", "known_error": "In our tests, mostly on vacancies, H and main-group guests in oxides and nitrides, a site's thermodynamic level in HSE06 moved by 0.05 eV in VASP at the same structures (root mean square), by 0.2 in a cell four times as large, and by 0.2 with 60% more starts, which moved a mean of six sites by 0.1. Most hardly moved, and a few by 1 eV or more. Those starts moved HSE06's vertical levels by 0.4 eV, and formation energies in both HSE06 and r²SCAN by 0.2, apart from two sites in Si₃N₄. Where we compared them, HSE06's gaps of such cells lay from about 1.5 eV under measured ones (SiO₂ and AlN) to about 1 over (Nb₂O₅), so whether a level near an edge is in a real film's gap isn't settled.", "check_against_measurements": "We found no measured level of an identified defect in an amorphous nitride. In HSE06, eleven vertical levels in amorphous oxides were 0.9 eV from measured absorption, photoemission and detrapping energies (root mean square), which misses our bar of 0.6, though an absorption also has the attraction that these leave out. The error in a change was 1.2 eV, against 2.1 for predicting none. HSE06's thermodynamic levels in two silicate glasses failed against redox potentials in melts: under 80% of pairs were in order, and changes were worse than predicting none. A melt compensates each charge and these cells don't, and the errors follow the defect's charge, by about 1 eV for each unit.", "definitions": "A level is the Fermi level at which two relaxed charges are equal in energy, whatever barrier lies between them. A vertical level keeps the atoms of its first charge, and has no attraction between electron and hole. Each method's edges are its own highest filled and lowest empty levels of the same cell with nothing added. They can be tail states, and they and the film's own traps can lie on the miscoordinated atoms that a fast quench leaves. U is the level at which a charge gains an electron less that at which it loses one. It is given only at sites where every carrier is on or beside the defect, and the spin on the Te changes in both steps with no bond between anions made or broken, so its mean needn't be the difference of the mean levels. A carrier counts as spread if under about half of it lies in a sphere of 15 atoms' volume. So small a cell can't hold a shallow, hydrogen-like state. A state with no unpaired electron is spin-restricted. Each method has its own state of each charge, which is the lowest that it found before any correction, except that one with a spread carrier has to be 0.7 eV lower to count, and one with a carrier trapped elsewhere 0.5 eV. Charges that weren't tried can be lower, as the film itself can trap further carriers. A bond is any contact within 0.45 Å of the covalent radii's sum that no third atom bridges at over 80°. But two cations, or two anions, that have two N or O neighbours in common count as bonded only if they share a filled orbital near the gap. Formation energies have the Fermi level at the method's own valence edge, and exchange atoms with trigonal Te and fcc Al. They leave out what the glass itself gained, where undoing the defect shows a gain. If the Te held all the change, its formal valence would be the charge plus 3. An atom's spin or share is that in its Voronoi cell. Where a state lists contacts between the film's cations, two that have an N or O neighbour in common appear only if they share a filled orbital near the gap. A real bond can be missing from that list.", "charges_tried": ["+3", "+2", "+1", "0"], "site": "5 of 6", "place_angstrom": [6.67, 4.56, 1.71], "bonds_of_the_Al_that_was_there_in_r2scan": "N at 1.77, N at 1.80, N at 1.81, N at 2.02 Å", "the_host_cells_atoms_by_number_of_bonds_in_r2scan": {"Al": {"3": 2, "4": 50, "5": 2}, "N": {"3": 3, "4": 48, "5": 3}}, "structure_before_relaxing_made_from_the_r2scan_host": {"lattice_angstrom": [[10.479, -0.015, 0.032], [-0.015, 10.631, 0.062], [0.032, 0.062, 10.522]], "positions_angstrom": {"Al1": [3.15, 1.69, 5.89], "Al2": [1.75, 6.84, 5.74], "Al3": [10.29, 4.78, 3.6], "Al4": [6.52, 10.63, 10.24], "Al5": [8.08, 7.09, 2.48], "Al6": [2.25, 2.77, 8.8], "Al7": [0.48, 4.71, 6.62], "Al8": [5.97, 8.87, 3.47], "Al9": [9.98, 8.97, 7.02], "Al10": [8.47, 1.55, 9.95], "Al11": [3.83, 9.45, 5.52], "Al12": [2.97, 8.74, 2.9], "Al13": [4.85, 1.46, 7.86], "Al14": [4.55, 6.6, 1.9], "Al15": [8.0, 0.51, 7.07], "Al16": [7.97, 5.59, 5.41], "Al17": [8.32, 9.63, 1.28], "Al18": [0.63, 9.84, 2.33], "Al19": [9.01, 6.24, 8.34], "Al20": [2.17, 10.35, 8.19], "Al21": [5.87, 0.84, 5.16], "Al22": [10.29, 8.22, 10.36], "Al23": [2.81, 4.69, 3.76], "Al24": [1.4, 5.69, 9.27], "Al25": [7.61, 2.98, 6.95], "Al26": [4.69, 9.55, 8.3], "Al27": [9.5, 5.53, 0.59], "Al28": [3.67, 4.59, 6.86], "Al29": [9.61, 3.19, 1.52], "Al30": [6.46, 1.45, 2.33], "Al31": [1.29, 6.65, 1.68], "Al32": [5.45, 3.51, 4.5], "Al33": [6.77, 8.62, 6.18], "Al34": [7.8, 8.93, 8.92], "Al35": [0.27, 1.67, 6.6], "Al36": [8.44, 10.18, 4.32], "Al37": [1.11, 10.14, 5.19], "Al38": [10.3, 7.6, 4.13], "Al39": [8.29, 2.49, 4.54], "Al40": [2.15, 4.25, 1.29], "Al41": [4.29, 5.2, 9.83], "Al42": [3.2, 1.28, 3.08], "Al43": [3.3, 7.14, 7.7], "Al44": [6.4, 7.1, 0.09], "Al45": [0.46, 1.57, 3.57], "Al46": [0.76, 0.87, 0.32], "Al47": [4.6, 3.0, 1.59], "Al48": [9.87, 3.48, 9.01], "Al49": [4.78, 6.69, 4.98], "Al50": [6.12, 6.61, 7.74], "Al51": [3.08, 8.1, 10.41], "Al52": [7.17, 4.3, 9.81], "Al53": [3.65, 0.27, 0.32], "N54": [0.52, 8.19, 5.66], "N55": [8.35, 9.56, 6.15], "N56": [5.46, 4.02, 0.19], "N57": [6.38, 1.46, 6.85], "N58": [1.44, 0.96, 2.08], "N59": [7.03, 8.83, 0.12], "N60": [2.55, 4.32, 9.96], "N61": [4.51, 6.86, 0.05], "N62": [4.45, 1.88, 4.63], "N63": [1.21, 5.18, 4.79], "N64": [0.7, 3.12, 7.72], "N65": [4.61, 1.12, 1.71], "N66": [10.1, 2.3, 10.51], "N67": [3.46, 7.63, 5.92], "N68": [1.12, 8.05, 2.85], "N69": [10.17, 9.85, 0.72], "N70": [7.52, 0.82, 0.94], "N71": [9.23, 7.23, 1.07], "N72": [8.23, 4.23, 0.87], "N73": [10.2, 10.42, 3.93], "N74": [2.76, 10.07, 4.18], "N75": [8.03, 3.07, 8.78], "N76": [2.99, 3.21, 2.56], "N77": [7.16, 3.85, 5.32], "N78": [7.3, 1.01, 3.95], "N79": [6.04, 3.28, 2.76], "N80": [4.96, 0.36, 9.4], "N81": [1.91, 5.82, 7.39], "N82": [6.17, 8.52, 7.93], "N83": [3.09, 8.7, 8.66], "N84": [1.46, 1.66, 5.15], "N85": [6.47, 6.35, 1.88], "N86": [8.98, 1.88, 6.21], "N87": [9.02, 6.21, 3.88], "N88": [6.53, 6.78, 5.82], "N89": [3.71, 0.08, 6.93], "N90": [3.1, 9.31, 1.16], "N91": [3.58, 2.82, 7.44], "N92": [2.9, 5.79, 2.19], "N93": [2.22, 0.99, 9.6], "N94": [9.24, 5.37, 6.74], "N95": [5.63, 9.62, 5.1], "N96": [1.43, 7.2, 10.4], "N97": [7.24, 6.08, 9.14], "N98": [9.44, 8.08, 8.59], "N99": [7.76, 8.91, 3.01], "N100": [4.2, 4.88, 5.02], "N101": [8.02, 0.14, 8.86], "N102": [0.66, 10.47, 7.12], "N103": [4.56, 7.74, 3.34], "N104": [0.38, 4.84, 1.72], "N105": [4.53, 5.74, 8.02], "N106": [10.12, 5.24, 9.42], "N107": [9.69, 2.97, 3.39], "Te108": [6.67, 4.56, 1.71]}}, "gap_in_hse06_ev": 3.39, "gap_in_r2scan_ev": 2.66, "levels": [{"charges": "+3/+2", "above_valence_edge_in_hse06_ev": 0.37, "below_conduction_edge_in_hse06_ev": 3.02, "above_valence_edge_in_r2scan_ev": -0.35}, {"charges": "+2/+1", "above_valence_edge_in_hse06_ev": 0.05, "below_conduction_edge_in_hse06_ev": 3.33, "above_valence_edge_in_r2scan_ev": -0.43}, {"charges": "+1/0", "above_valence_edge_in_hse06_ev": 2.15, "below_conduction_edge_in_hse06_ev": 1.24, "above_valence_edge_in_r2scan_ev": 1.43}, {"charges": "+3/+1", "above_valence_edge_in_hse06_ev": 0.21, "below_conduction_edge_in_hse06_ev": 3.18, "above_valence_edge_in_r2scan_ev": -0.39}], "vertical_levels": [{"from_charge": "+3", "to_charge": "+2", "above_valence_edge_in_hse06_ev": 2.4, "below_conduction_edge_in_hse06_ev": 0.99}, {"from_charge": "+2", "to_charge": "+3", "above_valence_edge_in_hse06_ev": -1.23, "below_conduction_edge_in_hse06_ev": 4.62, "notes_on_hse06": ["Here it lies within the valence band."]}, {"from_charge": "+2", "to_charge": "+1", "above_valence_edge_in_hse06_ev": 1.01, "below_conduction_edge_in_hse06_ev": 2.38}, {"from_charge": "+1", "to_charge": "+2", "above_valence_edge_in_hse06_ev": -0.66, "below_conduction_edge_in_hse06_ev": 4.05, "notes_on_hse06": ["Here it lies within the valence band."]}, {"from_charge": "+1", "to_charge": "0", "above_valence_edge_in_hse06_ev": 3.45, "below_conduction_edge_in_hse06_ev": -0.06, "notes_on_hse06": ["Here it lies within the conduction band."]}, {"from_charge": "0", "to_charge": "+1", "above_valence_edge_in_hse06_ev": 0.37, "below_conduction_edge_in_hse06_ev": 3.02}], "u_by_charge_in_hse06_ev": {"+2": -0.31, "+1": 2.1}, "states_in_hse06": [{"charge": "+3", "unpaired_electrons": 0, "lowest_of_the_charges_tried_at_fermi_levels": "below 0.21 eV", "formation_energy_in_r2scan_ev": 5.29, "correction_included_in_hse06_ev": 2.44, "bonds_of_the_added_Te": "N at 1.86, N at 1.89, N at 1.89, N at 1.91 Å", "other_minima": [{"uncorrected_energy_over_this_in_hse06_ev": 0.97, "unpaired_electrons": 2, "carriers": "some trapped elsewhere in the film"}, {"uncorrected_energy_over_this_in_hse06_ev": 2.08, "unpaired_electrons": 0}], "unpaired_electrons_tried_in_either_method": [0, 2], "starts": {"HSE06": 3, "r²SCAN": 24}, "largest_force_ev_per_angstrom": 0.021, "relaxed_positions_of_atoms_that_moved_over_0.15_angstrom": {"Al12": [2.84, 8.32, 3.07], "Al18": [0.45, 9.7, 2.32], "Al23": [2.73, 4.78, 3.89], "Al25": [7.78, 3.04, 6.88], "Al30": [6.41, 1.3, 2.28], "Al32": [5.57, 3.62, 4.76], "Al38": [10.24, 7.88, 4.21], "Al39": [8.45, 2.43, 4.5], "Al42": [2.98, 0.07, 2.53], "Al45": [1.07, 2.07, 3.45], "Al47": [4.1, 2.39, 2.94], "Al52": [7.28, 4.35, 9.54], "Al53": [3.69, 0.31, 0.17], "N56": [5.61, 4.03, -0.11], "N58": [1.33, 0.77, 2.1], "N62": [4.55, 2.02, 4.7], "N65": [4.5, 0.96, 1.88], "N68": [1.07, 7.91, 2.83], "N73": [10.08, 9.83, 3.96], "N74": [2.7, 9.82, 4.18], "N76": [2.49, 3.21, 2.86], "N77": [7.32, 3.88, 5.23], "N79": [5.82, 3.23, 2.83], "N99": [7.57, 8.92, 2.93], "N107": [9.84, 3.01, 3.39], "Te108": [6.47, 4.4, 1.54]}}, {"charge": "+2", "unpaired_electrons": 1, "carriers": "on or beside the defect", "formation_energy_in_r2scan_ev": 4.94, "correction_included_in_hse06_ev": 1.21, "bonds_of_the_added_Te": "N at 1.94, N at 1.97, N at 1.98, N at 1.99 Å", "atoms_with_most_spin": [{"atom": "N79", "spin": 0.34, "from_the_added_atom_angstrom": 2.0, "bonds": "Al at 1.91, Al at 1.96, Te at 1.97, Al at 2.18 Å"}, {"atom": "N72", "spin": 0.23, "from_the_added_atom_angstrom": 2.0, "bonds": "Al at 1.86, Al at 1.87, Al at 1.96, Te at 1.99 Å"}, {"atom": "Te108", "spin": 0.22}], "unpaired_electrons_tried_in_either_method": [1], "starts": {"HSE06": 1, "r²SCAN": 30}, "largest_force_ev_per_angstrom": 0.014, "relaxed_positions_of_atoms_that_moved_over_0.15_angstrom": {"Al4": [6.6, 10.58, 10.08], "Al12": [2.9, 8.26, 3.01], "Al14": [4.59, 6.23, 2.1], "Al17": [8.3, 9.49, 1.18], "Al18": [0.47, 9.73, 2.33], "Al23": [2.66, 4.82, 3.94], "Al25": [7.88, 3.18, 6.84], "Al28": [3.55, 4.64, 7.05], "Al30": [6.42, 1.06, 2.2], "Al32": [5.42, 3.8, 4.75], "Al38": [10.25, 7.92, 4.2], "Al39": [8.41, 2.46, 4.45], "Al42": [3.05, 0.09, 2.56], "Al45": [1.04, 2.07, 3.45], "Al47": [4.05, 2.58, 2.91], "Al49": [4.74, 6.67, 5.14], "Al51": [3.16, 8.09, 10.55], "Al52": [7.29, 4.31, 9.61], "Al53": [3.73, 0.33, 0.17], "N56": [5.66, 3.98, -0.01], "N58": [1.38, 0.77, 2.1], "N61": [4.51, 6.74, 0.26], "N62": [4.55, 2.11, 4.65], "N63": [1.12, 5.22, 4.92], "N65": [4.54, 1.11, 1.88], "N72": [8.3, 4.15, 0.75], "N73": [10.08, 9.88, 3.96], "N74": [2.74, 9.79, 4.17], "N75": [8.15, 3.01, 8.71], "N76": [2.37, 3.26, 2.89], "N77": [7.24, 3.9, 5.12], "N79": [4.98, 4.24, 2.89], "N83": [3.15, 8.76, 8.8], "N84": [1.49, 1.51, 5.15], "N85": [6.6, 6.18, 1.84], "N87": [9.05, 6.36, 3.93], "N90": [3.29, 9.36, 1.33], "N92": [2.77, 5.86, 2.32], "N94": [9.11, 5.15, 6.78], "N99": [7.58, 8.91, 2.91], "N100": [4.04, 4.95, 5.27], "N103": [4.6, 7.5, 3.44], "Te108": [6.55, 4.21, 1.7]}}, {"charge": "+1", "unpaired_electrons": 0, "carriers": "on or beside the defect", "lowest_of_the_charges_tried_at_fermi_levels": "above 0.21 eV and below 2.15 eV", "formation_energy_in_r2scan_ev": 4.51, "correction_included_in_hse06_ev": 0.41, "bonds_of_the_added_Te": "N at 1.97, N at 2.01, N at 2.03, N at 2.04, Al at 2.87 Å", "unpaired_electrons_tried_in_either_method": [0, 2], "starts": {"HSE06": 1, "r²SCAN": 42}, "largest_force_ev_per_angstrom": 0.034, "relaxed_positions_of_atoms_that_moved_over_0.15_angstrom": {"Al4": [6.59, 10.56, 10.1], "Al12": [2.9, 8.19, 2.98], "Al14": [4.6, 6.16, 2.13], "Al18": [0.46, 9.75, 2.35], "Al23": [2.69, 4.85, 3.93], "Al25": [7.9, 3.2, 6.84], "Al28": [3.55, 4.65, 7.06], "Al30": [6.44, 1.22, 2.19], "Al31": [1.04, 6.69, 1.65], "Al32": [5.4, 3.83, 4.71], "Al38": [10.23, 7.92, 4.2], "Al39": [8.39, 2.46, 4.44], "Al40": [2.1, 4.38, 1.4], "Al42": [3.06, 0.07, 2.57], "Al45": [1.03, 2.07, 3.45], "Al47": [4.01, 2.62, 2.89], "Al49": [4.74, 6.68, 5.15], "Al51": [3.17, 8.07, 10.56], "Al52": [7.29, 4.29, 9.64], "Al53": [3.74, 0.34, 0.18], "N56": [5.65, 3.94, -0.03], "N58": [1.39, 0.77, 2.11], "N61": [4.52, 6.72, 0.28], "N62": [4.54, 2.12, 4.63], "N63": [1.13, 5.22, 4.92], "N65": [4.52, 1.14, 1.87], "N72": [8.29, 4.14, 0.73], "N73": [10.07, 9.91, 3.98], "N74": [2.73, 9.76, 4.16], "N75": [8.15, 3.01, 8.7], "N76": [2.33, 3.29, 2.89], "N77": [7.23, 3.9, 5.1], "N79": [4.9, 4.31, 2.88], "N83": [3.16, 8.76, 8.8], "N84": [1.49, 1.51, 5.15], "N85": [6.63, 6.09, 1.85], "N87": [9.06, 6.35, 3.94], "N90": [3.31, 9.36, 1.32], "N92": [2.71, 5.95, 2.33], "N94": [9.1, 5.13, 6.77], "N99": [7.6, 8.88, 2.92], "N100": [4.03, 4.96, 5.3], "N103": [4.62, 7.49, 3.45], "Te108": [6.53, 4.06, 1.73]}}, {"charge": "0", "unpaired_electrons": 1, "carriers": "on or beside the defect", "lowest_of_the_charges_tried_at_fermi_levels": "above 2.15 eV", "formation_energy_in_r2scan_ev": 5.94, "bonds_of_the_added_Te": "N at 2.01, N at 2.02, N at 2.04 Å", "atoms_with_most_spin": [{"atom": "Te108", "spin": 0.36}, {"atom": "N79", "spin": 0.15, "from_the_added_atom_angstrom": 2.0, "bonds": "Al at 1.91, Al at 2.01, Te at 2.02, Al at 2.05 Å"}, {"atom": "Al30", "spin": 0.14, "from_the_added_atom_angstrom": 3.0, "bonds": "N at 1.79, N at 1.88, N at 1.93 Å"}], "unpaired_electrons_tried_in_either_method": [1], "starts": {"HSE06": 1, "r²SCAN": 28}, "largest_force_ev_per_angstrom": 0.019, "relaxed_positions_of_atoms_that_moved_over_0.15_angstrom": {"Al4": [6.59, 10.57, 10.11], "Al12": [2.91, 8.14, 2.93], "Al13": [5.23, 2.2, 8.32], "Al14": [4.66, 6.1, 2.08], "Al18": [0.49, 9.75, 2.35], "Al23": [2.66, 4.86, 3.91], "Al25": [7.89, 3.21, 6.87], "Al26": [4.71, 9.79, 8.16], "Al28": [3.52, 4.69, 7.01], "Al30": [6.45, 1.24, 2.19], "Al31": [0.99, 6.7, 1.61], "Al32": [5.39, 3.8, 4.77], "Al38": [10.25, 7.95, 4.2], "Al40": [2.12, 4.4, 1.37], "Al41": [4.36, 5.0, 9.72], "Al42": [3.1, 0.04, 2.53], "Al45": [1.1, 2.08, 3.45], "Al47": [4.08, 2.62, 2.87], "Al51": [3.23, 8.03, 10.51], "Al52": [7.18, 4.18, 9.63], "Al53": [3.75, 0.33, 0.13], "N56": [5.47, 3.51, -0.94], "N57": [6.41, 1.66, 6.88], "N58": [1.43, 0.77, 2.09], "N61": [4.56, 6.58, 0.22], "N62": [4.55, 2.12, 4.64], "N63": [1.11, 5.22, 4.9], "N65": [4.55, 1.12, 1.87], "N72": [8.23, 4.09, 0.7], "N73": [10.09, 9.93, 3.98], "N74": [2.72, 9.73, 4.09], "N75": [8.24, 2.99, 8.71], "N76": [2.39, 3.31, 2.85], "N77": [7.21, 3.93, 5.19], "N79": [5.05, 4.27, 2.8], "N80": [5.06, 0.51, 9.34], "N83": [3.21, 8.8, 8.79], "N84": [1.54, 1.51, 5.16], "N85": [6.69, 6.18, 1.83], "N87": [9.05, 6.38, 3.94], "N89": [3.61, 0.01, 6.8], "N90": [3.35, 9.32, 1.28], "N92": [2.74, 5.96, 2.31], "N94": [9.11, 5.16, 6.77], "N99": [7.63, 8.94, 2.92], "N100": [4.03, 4.97, 5.23], "N103": [4.67, 7.47, 3.39], "N105": [4.47, 5.88, 8.05], "N107": [9.84, 3.0, 3.36], "Te108": [7.01, 4.23, 2.3]}}]}